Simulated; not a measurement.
{"formula": "Au4Zn5", "space_group": "I4/mmm", "property": "orbital make-up of the electronic states", "method": {"name": "r²SCAN, with Löwdin's projections of the states", "program": "our DFT code", "known_error": "In our tests on 61 crystals, our DFT code and VASP agreed within 0.05 eV on a centre and 1 point on a share nine times in ten, but another choice of orbitals often changes a share by 10 to 60% of itself, and typically moves a centre by 0.1 eV, or by 0.3 for an early metal's d and 0.7 for a metal's p."}, "notes": ["Our DFT code projects the states on free atoms' orbitals, made orthogonal by Löwdin's method, and our own script averages over energy, so counts and shares are approximate.", "A shell's centre is the mean energy of the middle 80% of its filled states, over all its element's atoms, and its marks are the means around their 10% and 90% points. Its count includes its share of the bonds, so a formally empty shell has one too.", "In our tests against measurement (in arXiv:1505.05245 and arXiv:2007.11150), r²SCAN put the d states of Zn and Cd 1.6 to 3.2 eV too high.", "Energies are from the Fermi level, and states are counted down to −12 eV, or −17 for Zn 3d. A shell may have gaps between its marks, so its centre is a mean and needn't be a level. Weight in a distant band can pull a mark far out, and the centre too.", "Densities of states are of both spins, and are converged to about 5%, except beside narrow peaks and in dips. Those at the Fermi level are averaged over about 0.1 eV, so beside a steep edge they take in its tail.", "These states are calculated without spin–orbit coupling, which would split Au 5d."], "caution": "Some of these results are doubtful; see the notes after them.", "values": {"filled_shells": {"Au 5d": {"electrons_per_atom": 9.8, "centre_eV": -5.11, "lower_mark_eV": -7.1, "upper_mark_eV": -3.6}, "Zn 3d": {"electrons_per_atom": 10.0, "centre_eV": -7.97, "lower_mark_eV": -8.5, "upper_mark_eV": -7.1}}, "states_at_the_fermi_level_per_eV_per_atom": 0.23, "mean_states_per_eV_per_atom_in_ranges_from_the_fermi_level": {"−1.5 to 0 eV": 0.27, "−0.3 to 0 eV": 0.25, "0 to 0.3 eV": 0.24, "0 to 1.5 eV": 0.26}, "shares_at_the_fermi_level_percent": {"Au 5d": 11, "Zn 3d": 1, "the rest": 88}, "states_at_the_fermi_level_per_eV_per_atom_of_its_element": {"Au 5d": 0.057, "Zn 3d": 0.005}}, "structure": {"cell": {"a": 8.374, "c": 3.986}, "sites": [["Au", "8i", 0.3153, 0, 0], ["Zn", "2a", 0, 0, 0], ["Zn", "8h", 0.3338, 0.3338, 0]], "relaxed_in": "r²SCAN", "starting_structure": "a calculated one from the Alexandria database"}, "ground_state": {"method": "r²SCAN", "program": "our DFT code", "energy_above_hull_meV_per_atom": 51, "magnetic_order": "none"}, "notes_on_the_results": {"notes": ["Within 1.5 eV of the Fermi level the density of states, per eV and atom and averaged over about 0.1 eV, is highest (0.31) at the upper end of that range. Within 1.5 eV of the Fermi level it is lowest (0.23) at +0.40 eV.", "The rest of the states lies in shells that aren't named, such as most elements' outer s, or in no orbital, as between the atoms. At the Fermi level it is so large that the named shells are a poor description. Most metals' empty p shells aren't projected on, so their neighbours' counts and shares take in part of that weight.", "The remaining notes are on the crystal's structure and ground state.", "Another structure of this formula, one from Alexandria in space group C2/m, lies 25 meV per atom below the crystal."]}, "run_times": {"this_property": ["Our DFT code, r²SCAN single point with density of states (9 atoms, 10×10×10 k-mesh, 18×18×18 k-mesh for the density of states): 20 s on 16 vCPUs (AMD EPYC)."]}}